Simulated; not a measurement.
{"formula": "Sr3CaI8", "space_group": "R-3m", "property": "relaxed structure and formation energy", "method": {"name": "r²SCAN+rVV10", "program": "our DFT code", "known_error": "On layered crystals in our tests, it missed measured formation enthalpies by 0.08 eV per atom and volumes by 1.9% on average. Its competing phases and elements may have used any of our builds. Put on one zero, their energies agreed within 0.13 meV per atom in nine of ten, but about one magnetic run in fifty ended in another state."}, "notes": ["A learned potential took the relaxation's first steps, and DFT finished it. No distortion of lower symmetry was looked for, except any that an order of spins or orbitals brings, so the crystal may be unstable against one.", "The values with spin–orbit coupling rest on a further run, with no atom moved. All the others leave it out. In our tests on six compounds, our DFT code and VASP differed by 0.01 eV per atom on average in the coupling's effect on the formation energy.", "The hull is built from a list of measured and predicted phases of these elements, in the same method. Most of those were relaxed by a learned potential and then loosely by DFT, which in a few left the potential's cell as it was.", "A label such as I1 counts that element's sites, in the structure's order.", "The formation energy is relative to fcc Sr (ferromagnetic in r²SCAN+rVV10, unlike the real metal; the moments lower that metal by about 8 meV per Sr atom), fcc Ca and solid I₂.", "The gap of a halide in r²SCAN+rVV10 is typically 25 to 35% too narrow, by our tests.", "With spin–orbit coupling a gap in r²SCAN+rVV10 is usually too narrow, so it needn't be nearer the real one than the gap without."], "caution": "Some of these results are doubtful; see the notes after them.", "structure": {"cell": {"a": 9.376, "c": 20.917}, "sites": [["Sr", "9d", 0.5, 0, 0.5], ["Ca", "3b", 0, 0, 0.5], ["I", "6c", 0, 0, 0.2535], ["I", "18h", 0.1605, 0.8395, 0.5851]], "relaxed_in": "r²SCAN+rVV10", "before_relaxation": {"source": "a calculated one from the Alexandria database", "space_group": "R-3m", "cell": {"a": 9.548, "c": 22.8}, "sites": [["Sr", "9d", 0.5, 0, 0.5], ["Ca", "3b", 0, 0, 0.5], ["I", "6c", 0, 0, 0.2461], ["I", "18h", 0.1605, 0.8395, 0.5774]]}}, "values": {"formation_energy_eV_per_atom": -1.906, "energy_above_hull_meV_per_atom": 14, "cohesive_energy_eV_per_atom": 3.55, "band_gap_eV": 3.91, "gap_is_direct": true, "least_direct_gap_eV": 3.91, "density_g_per_cm3": 4.12, "volume_Å3_per_atom": 44.23, "magnetic_order": "none", "formation_energy_with_spin_orbit_eV_per_atom": -1.888, "band_gap_with_spin_orbit_eV": 3.66, "least_direct_gap_with_spin_orbit_eV": 3.66, "dimensions_of_bonding": 2, "is_polar": false, "nearest_neighbours_Å": {"Ca–I": 3.16, "Sr–I": 3.26}, "neighbours": {"Sr": "6 I (2 at 3.26 and 4 at 3.28 Å) [SrI₆ octahedron, angles 84 to 96°]", "Ca": "6 I at 3.16 Å [CaI₆ octahedron]", "I1": "3 Sr at 3.26 Å", "I2": "1 Ca at 3.16 Å and 2 Sr at 3.28 Å"}, "lowest_mixture_of_other_formulas": [{"formula": "SrI2", "space_group": "Pnma", "share_of_atoms": 0.75, "formation_energy_eV_per_atom": -1.944, "structure_is_from": "the Materials Project"}, {"formula": "CaI2", "space_group": "P-3m1", "share_of_atoms": 0.25, "formation_energy_eV_per_atom": -1.849, "structure_is_from": "the Materials Project"}], "energy_above_that_mixture_meV_per_atom": 14}, "notes_on_the_results": {"notes": ["Through its 6 I, Sr shares edges with 4 Sr and 2 Ca. Through its 6 I, Ca shares edges with 6 Sr.", "The strongest bonds, judged by their lengths, form layers, and the shortest contact between those is I–I at 4.27 Å.", "Learned potentials relaxed some other structures of this formula and put them higher, and DFT didn't calculate them, so one may still be lower.", "No moments survive from a start with parallel spins.", "The band gap is direct, at Γ."]}, "run_times": {"relaxation_and_ground_state": ["The learned potential PET-MAD, first guess at the structure, which DFT may not use (12 atoms): 10 s on 4 vCPUs (AMD EPYC).", "Our DFT code, r²SCAN+rVV10 single point, 2 runs (12 atoms): 12 s (16 k-points) and 24 s (3×3×3 k-mesh, spin-polarised) on 4 vCPUs (Intel Xeon).", "Our DFT code, r²SCAN+rVV10 relaxation, 2 runs (12 atoms): 8 s (3×3×3 k-mesh, 6 steps) and 11 s (80 k-points, 2 steps) on 16 vCPUs.", "Our DFT code, r²SCAN+rVV10 single point with band energies (12 atoms, 3×3×3 k-mesh, bands at 30 k-points): 12 s on 16 vCPUs (Intel Xeon).", "Our DFT code, r²SCAN+rVV10 single point with band energies (12 atoms, 3×3×3 k-mesh, bands at 3 k-points): 16 s on 4 vCPUs (Intel Xeon).", "Our DFT code, r²SCAN+rVV10+SOC single point with band energies, 2 runs (12 atoms, 16 k-points): 14 s (with a search for the band edges over many further k-points) and 17 s (bands at 8 k-points) on 16 vCPUs (Intel Xeon).", "Together these used 21 vCPU-minutes."]}}